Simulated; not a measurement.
{"formula": "RbI", "space_group": "Fm-3m", "property": "sound speeds, the Debye temperature, and rough estimates of the thermal conductivity", "method": {"name": "Christoffel's equation for sound, starting from the crystal as relaxed in rVV10", "program": "VASP 6.6.1", "run_in": "rVV10", "by_quantity": ["Debye temperature, longitudinal speed of sound, transverse speed of sound: rVV10, from the elastic constants"], "in_general": "The elastic constants, from strained cells in the ground state's own method, give the speeds and the Debye temperature. Cahill's model gives the conductivity of a glass, and Slack's formula a rough one for the crystal, with no scattering calculated and the anharmonicity guessed from Poisson's ratio. In our test on 51 measured crystals, with r²SCAN's elastic constants, Slack's was typically off by a factor of 2.6, either way. The ground state's own program gives the stresses. Our own scripts fit the elastic constants to them, and apply the published formulas."}, "structure": {"cell": {"a": 7.306}, "sites": [["Rb", "4a", 0, 0, 0], ["I", "4b", 0.5, 0.5, 0.5]], "relaxed_in": "rVV10", "starting_structure": "a measured one from the Crystallography Open Database"}, "values": {"longitudinal_sound_speed_of_a_polycrystal_in_km/s": 2.4, "shear_sound_speed_of_a_polycrystal_in_km/s": 1.26, "Debye_mean_of_the_sound_speeds_in_km/s": 1.27, "highest_sound_speed_in_any_direction_in_km/s": 3.08, "lowest_sound_speed_in_any_direction_in_km/s": 0.82, "acoustic_impedance_of_a_polycrystal_in_MRayl": 8.7, "Debye_temperature_from_the_elastic_constants_in_K": 103, "least_lattice_thermal_conductivity_at_300_K_by_Cahill's_model_in_W/(m_K)": 0.2, "lattice_thermal_conductivity_at_300_K_by_Slack's_formula_in_W/(m_K)": 0.8}, "notes_on_the_results": {"notes": ["Sound, from the elastic constants by VASP's rVV10: in a polycrystal 2.40 km/s lengthwise and 1.26 in shear, from a bulk modulus of 13.2 GPa, a shear modulus of 5.8 GPa and a density of 3.62 g/cm³. Its acoustic impedance is 8.7 MRayl.", "The three waves' speeds in km/s are 3.08, 0.82 and 0.82 along a. Over all directions they range from 0.82 to 3.08.", "Debye temperature: 103 K, from a mean speed of 1.27 km/s, which is over the single crystal's directions and weights the slowest waves most.", "Cahill's model gives 0.20 W/(m K) at 300 K for the conductivity that its lattice would have as a glass, which is roughly the least that it could have.", "Slack's formula gives 0.83 W/(m K) at 300 K, for 2 atoms in the primitive cell and a Grüneisen parameter of 1.83, which is only guessed from Poisson's ratio, 0.31. No scattering of phonons was calculated."]}, "run_times": {"this_calculation": ["The learned potential PET-OMat, finite-difference Hessian to precondition DFT's relaxation, 2 runs (2 atoms): 1 s each on 4 vCPUs (AMD EPYC).", "VASP, rVV10 relaxation in a fixed cell for the elastic constants, 2 runs (2 atoms, 6×6×6 k-mesh, 1 step): 27 to 29 s each on 16 vCPUs (AMD EPYC).", "Together these used 15 vCPU-minutes."]}}